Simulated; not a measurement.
{"formula": "Fe2Rh6Pt", "space_group": "C2/m", "property": "altermagnetism and spin splitting", "method": {"name": "r²SCAN", "program": "dft", "known_error": "Its classing of a given order agreed with a second analysis for all 137 antiferromagnets in our tests, so it is as sure as the calculated order and structure."}, "notes": ["In the calculated order, spins are parallel out to 3.80 Å, and opposed in all of the Fe–Fe pairs at 3.84 Å and in 1/3 at 4.63 Å. The real crystal's pattern can be another.", "The values leave out spin–orbit coupling.", "The remaining notes are on the crystal's structure and ground state.", "r²SCAN puts the magnetic metals Cr, Fe and Co too low in energy beside many of their compounds, so one that has been made can seem unstable, most of all where that element is among its competing phases.", "r²SCAN can give a metal moments that are too large, or that the real one lacks, and can choose the wrong order."], "values": {"is_altermagnet": false, "largest_spin_moment_within_a_sphere_μB": 3.35}, "structure": {"cell": {"a": 8.44, "b": 3.805, "c": 8.046, "beta": 107.94}, "sites": [["Fe", "4i", 0.3324, 0, 0.7758], ["Rh", "4i", -0.0001, 0, 0.667], ["Rh", "4i", 0.3326, 0, 0.446], ["Rh", "4i", 0.3342, 0, 0.1146], ["Pt", "2a", 0, 0, 0]], "relaxed_in": "r²SCAN", "starting_structure": "a calculated one from the Alexandria database"}, "ground_state": {"method": "r²SCAN", "program": "dft", "energy_above_hull_meV_per_atom": 45, "magnetic_order": "antiferromagnetic"}, "notes_on_the_results": {"notes": ["It isn't an altermagnet, since an inversion takes one spin's atoms to the other's, which makes the two spins' bands the same at every k-point. None of the orders that were searched is one."]}}